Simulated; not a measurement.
{"material": "amorphous Zn₀.₉Ta₀.₁O₁.₁₅ on 4H-SiC", "family": "amorphous insulators on GaN and silicon carbide", "design": {"channel": "4H-SiC", "host": "Zn", "guest": "Ta", "share": 0.1, "nitrogen": 0}, "what": "one cell of amorphous Zn₀.₉Ta₀.₁O₁.₁₅", "formula": "Ta6Zn55O70", "method": "Quenched from the melt with the learned potential PET-MAD, which also gave the vibrations, and relaxed with its cell in r²SCAN (our DFT code). The gap with vibrations is from one snapshot, so its difference from the gap at rest is noisy. A gap is at Γ. It passes over one filled level for every 20 anions, and up to as many empty ones that are spread over fewer than ten atoms. The optical permittivity is from r²SCAN in VASP.", "check_against_measurements": {"summary": "Barriers for holes were compared with 18 photoemission values from three groups, mostly of simple oxides on GaN. A change of insulator within one group's values was 0.63 eV off, against 1.03 eV for predicting no change, but among the metal oxides alone it was hardly better than predicting no change. Barriers for electrons failed the same check (1.6 eV off, no better than no change), and oxynitrides, the interface's own dipole and the other properties are unchecked.", "properties": {"barrier for holes": {"bar": "missed, with an error in a change of 0.63 eV, where 0.5 was allowed and predicting no change gives 1.03", "least_change_taken_as_resolved": "0.65 eV"}}, "failed": {"barrier for electrons": "an error in a change of 1.63 eV, against a bar of 0.50 and 1.60 for predicting no change"}}, "known_limit": "Against 12 measured cases on GaN and SiC, ten of this method's conduction edges were within about 0.8 eV, as often high as low. MgO's was about 3 eV too low, and that of an oxide of Al and Ti 1.5 eV too high. So a change in the barrier for electrons between insulators was no better than predicting none.", "caveats": ["By our own rule, a cell is partly crystallised if its cations' strongest Bragg peak is over half a perfect crystal's. Glassy ones have 0.15 to 0.4 of it, and some lie between.", "The hybrid's gaps of these glasses can miss those of real films by about 2 eV either way. Silica's is 9.9 eV against a measured 8.9 (Afanas'ev and Stesmans, 2000), and MgO's barriers on GaN are 2.3 eV for holes and 0.1 for electrons, against a measured 1.2 and 2.8 (Supardan and colleagues, 2019)."], "quench_ps": 15.3, "partly_crystallised": false, "density_g_cm3": 6.007, "optical_permittivity_zz": 4.181, "gap_ev": {"r2scan": 1.897, "hse06": 3.101, "dielectric_dependent_pbe0": 3.721, "dielectric_dependent_pbe0_with_vibrations": 3.571}, "cations": {"Ta": {"anions_around": 5.667, "median_bond_angstrom": 1.981}, "Zn": {"anions_around": 3.982, "median_bond_angstrom": 1.982}}, "largest_force_left_ev_angstrom": 0.063, "structure_from_learned_potential": {"lattice_angstrom": [[11.709, 0.0, 0.0], [0.0, 11.709, 0.0], [0.0, 0.0, 11.709]], "sites_fractional": [["O", 0.7076, 0.817, 0.5848], ["Zn", 0.6429, 0.7646, 0.256], ["O", 0.902, 0.7989, 0.9722], ["O", 0.2788, 0.1226, 0.0284], ["Zn", 0.0505, 0.8612, 0.0551], ["O", 0.7568, 0.1755, 0.9215], ["Zn", 0.4006, 0.3651, 0.444], ["O", 0.6442, 0.3494, 0.0494], ["Zn", 0.6518, 0.501, 0.3998], ["O", 0.7777, 0.8372, 0.2961], ["O", 0.6077, 0.601, 0.2363], ["Zn", 0.5782, 0.3168, 0.2477], ["O", 0.5596, 0.3472, 0.4272], ["O", 0.5057, 0.5616, 0.9491], ["Zn", 0.2948, 0.7743, 0.0831], ["Zn", 0.8826, 0.4771, 0.9673], ["O", 0.9247, 0.6905, 0.4896], ["O", 0.9315, 0.3875, 0.0902], ["O", 0.9429, 0.4446, 0.6273], ["Zn", 0.8424, 0.9356, 0.1844], ["O", 0.3832, 0.0523, 0.3068], ["Zn", 0.7315, 0.1446, 0.0891], ["O", 0.1192, 0.157, 0.5815], ["Zn", 0.3682, 0.9402, 0.8202], ["O", 0.9171, 0.158, 0.4334], ["O", 0.8554, 0.0977, 0.2043], ["Zn", 0.3748, 0.875, 0.3225], ["Zn", 0.2471, 0.4062, 0.6069], ["Zn", 0.6854, 0.4881, 0.1333], ["O", 0.9736, 0.4038, 0.3791], ["O", 0.2467, 0.6674, 0.863], ["Zn", 0.9153, 0.2097, 0.8697], ["Zn", 0.7012, 0.3317, 0.902], ["Zn", 0.7691, 0.1226, 0.3472], ["Zn", 0.9033, 0.3114, 0.4951], ["Zn", 0.5083, 0.0582, 0.5753], ["O", 0.2632, 0.2898, 0.3876], ["O", 0.005, 0.5609, 0.887], ["Zn", 0.3191, 0.8972, 0.5695], ["Zn", 0.0183, 0.123, 0.2128], ["O", 0.5549, 0.6433, 0.4549], ["Zn", 0.316, 0.4871, 0.1576], ["Zn", 0.1493, 0.5835, 0.9687], ["Zn", 0.0225, 0.435, 0.7743], ["O", 0.2594, 0.8852, 0.2052], ["Zn", 0.9047, 0.7426, 0.3319], ["O", 0.0553, 0.0559, 0.0681], ["O", 0.5388, 0.8754, 0.3319], ["O", 0.0046, 0.8079, 0.7405], ["Ta", 0.1334, 0.3753, 0.3349], ["O", 0.3679, 0.3002, 0.6148], ["O", 0.6416, 0.1632, 0.237], ["O", 0.6716, 0.0788, 0.4805], ["O", 0.5872, 0.7817, 0.1006], ["Zn", 0.9414, 0.9638, 0.7437], ["O", 0.7145, 0.9714, 0.0438], ["Ta", 0.5591, 0.9066, 0.0064], ["Zn", 0.0085, 0.5504, 0.5183], ["Zn", 0.2253, 0.5992, 0.7214], ["Zn", 0.5757, 0.8152, 0.4803], ["Zn", 0.5447, 0.036, 0.2706], ["Ta", 0.776, 0.4452, 0.6811], ["Ta", 0.039, 0.0604, 0.4895], ["O", 0.2897, 0.8462, 0.718], ["O", 0.7719, 0.9836, 0.7588], ["Zn", 0.6579, 0.0975, 0.8028], ["Zn", 0.7598, 0.9755, 0.5788], ["O", 0.4071, 0.8285, 0.9589], ["O", 0.1031, 0.2563, 0.9253], ["O", 0.7304, 0.4135, 0.2804], ["O", 0.4981, 0.8984, 0.6078], ["Zn", 0.3208, 0.0362, 0.155], ["Zn", 0.4868, 0.3985, 0.0078], ["O", 0.1394, 0.6617, 0.5912], ["O", 0.638, 0.4014, 0.7618], ["O", 0.4141, 0.307, 0.884], ["Zn", 0.5126, 0.6345, 0.0919], ["Zn", 0.2739, 0.1575, 0.6572], ["Ta", 0.1406, 0.0855, 0.9356], ["Zn", 0.0877, 0.3452, 0.0687], ["O", 0.4872, 0.0068, 0.1072], ["O", 0.0945, 0.269, 0.2207], ["O", 0.727, 0.5256, 0.5503], ["Zn", 0.4127, 0.6799, 0.8624], ["Zn", 0.2497, 0.3496, 0.8866], ["O", 0.3444, 0.5221, 0.3856], ["O", 0.5329, 0.6684, 0.745], ["Zn", 0.9226, 0.6938, 0.8302], ["O", 0.3382, 0.5629, 0.6044], ["Zn", 0.5981, 0.826, 0.7191], ["O", 0.2734, 0.0946, 0.8094], ["O", 0.7544, 0.5799, 0.0045], ["Zn", 0.4927, 0.6151, 0.6008], ["Zn", 0.4045, 0.1449, 0.9215], ["O", 0.0089, 0.0852, 0.8245], ["O", 0.2203, 0.4436, 0.0224], ["Zn", 0.0335, 0.7967, 0.5723], ["O", 0.643, 0.8128, 0.8777], ["Zn", 0.8559, 0.687, 0.0828], ["O", 0.343, 0.0612, 0.5406], ["O", 0.1375, 0.712, 0.0724], ["Zn", 0.489, 0.3111, 0.7309], ["O", 0.1538, 0.4689, 0.4839], ["O", 0.572, 0.1735, 0.6791], ["Zn", 0.1602, 0.8093, 0.8074], ["Zn", 0.7879, 0.6798, 0.5847], ["O", 0.4514, 0.3968, 0.1721], ["O", 0.3379, 0.7695, 0.4547], ["O", 0.1227, 0.9081, 0.4866], ["O", 0.9176, 0.6156, 0.2165], ["O", 0.7745, 0.3042, 0.5929], ["O", 0.9943, 0.8562, 0.2177], ["O", 0.1412, 0.6914, 0.3568], ["O", 0.8648, 0.3694, 0.8273], ["Zn", 0.8865, 0.444, 0.237], ["Zn", 0.1294, 0.8818, 0.3139], ["O", 0.796, 0.6052, 0.7525], ["Zn", 0.2758, 0.1253, 0.4002], ["Zn", 0.0851, 0.6433, 0.2093], ["O", 0.514, 0.024, 0.8735], ["Ta", 0.2481, 0.6333, 0.463], ["O", 0.9273, 0.9711, 0.5742], ["O", 0.1523, 0.9189, 0.9286], ["O", 0.1631, 0.4919, 0.236], ["Zn", 0.4596, 0.6166, 0.3163], ["Zn", 0.6513, 0.6296, 0.8705], ["O", 0.3689, 0.6496, 0.1734], ["Zn", 0.6365, 0.2396, 0.5302], ["O", 0.1171, 0.0675, 0.3414], ["Zn", 0.7868, 0.8998, 0.9058], ["O", 0.1835, 0.4317, 0.7561]]}, "structure_after_r2scan": {"lattice_angstrom": [[11.782, 0.154, -0.292], [0.154, 11.6, 0.332], [-0.292, 0.332, 11.753]], "sites_fractional": [["O", 0.7116, 0.8161, 0.5937], ["Zn", 0.651, 0.7603, 0.2627], ["O", 0.902, 0.7855, 0.9608], ["O", 0.2764, 0.1323, 0.0208], ["Zn", 0.0449, 0.8536, 0.0441], ["O", 0.7329, 0.1748, 0.9141], ["Zn", 0.4039, 0.3661, 0.4557], ["O", 0.651, 0.3409, 0.045], ["Zn", 0.6641, 0.4886, 0.393], ["O", 0.7818, 0.8407, 0.2985], ["O", 0.6152, 0.5928, 0.2538], ["Zn", 0.5718, 0.3114, 0.2637], ["O", 0.5626, 0.3473, 0.4302], ["O", 0.5014, 0.5621, 0.9638], ["Zn", 0.2935, 0.777, 0.0872], ["Zn", 0.8818, 0.4697, 0.9623], ["O", 0.926, 0.6861, 0.4887], ["O", 0.9381, 0.3859, 0.0946], ["O", 0.9554, 0.4287, 0.6383], ["Zn", 0.8356, 0.9432, 0.1788], ["O", 0.3815, 0.0512, 0.3033], ["Zn", 0.72, 0.171, 0.0874], ["O", 0.1134, 0.1598, 0.5689], ["Zn", 0.3618, 0.9474, 0.8255], ["O", 0.907, 0.1592, 0.4243], ["O", 0.8476, 0.1086, 0.1948], ["Zn", 0.3725, 0.8741, 0.3227], ["Zn", 0.2496, 0.4142, 0.6158], ["Zn", 0.6911, 0.4751, 0.1347], ["O", 0.9816, 0.3891, 0.3847], ["O", 0.2453, 0.6723, 0.868], ["Zn", 0.8776, 0.192, 0.8496], ["Zn", 0.687, 0.339, 0.8908], ["Zn", 0.765, 0.1326, 0.3402], ["Zn", 0.9163, 0.304, 0.5111], ["Zn", 0.5059, 0.0628, 0.5634], ["O", 0.271, 0.2883, 0.3916], ["O", 0.0079, 0.5472, 0.8881], ["Zn", 0.3297, 0.8929, 0.5743], ["Zn", 0.0077, 0.1402, 0.203], ["O", 0.5586, 0.6481, 0.4717], ["Zn", 0.3191, 0.4897, 0.1663], ["Zn", 0.1498, 0.5831, 0.9691], ["Zn", 0.0361, 0.4076, 0.7927], ["O", 0.2538, 0.8884, 0.2017], ["Zn", 0.9095, 0.7375, 0.3275], ["O", 0.0503, 0.0939, 0.0554], ["O", 0.5378, 0.8666, 0.3288], ["O", 0.008, 0.8074, 0.7408], ["Ta", 0.1376, 0.3737, 0.3386], ["O", 0.3658, 0.3007, 0.6146], ["O", 0.6314, 0.1603, 0.2353], ["O", 0.6657, 0.0801, 0.4785], ["O", 0.5941, 0.7713, 0.1032], ["Zn", 0.9457, 0.9661, 0.7444], ["O", 0.714, 0.9649, 0.0437], ["Ta", 0.5609, 0.9058, 0.0112], ["Zn", 0.0143, 0.5452, 0.5334], ["Zn", 0.2284, 0.6084, 0.7263], ["Zn", 0.5787, 0.8175, 0.4839], ["Zn", 0.5429, 0.0301, 0.2706], ["Ta", 0.7846, 0.4417, 0.6789], ["Ta", 0.033, 0.0604, 0.4819], ["O", 0.2874, 0.8541, 0.7226], ["O", 0.7764, 0.9882, 0.7616], ["Zn", 0.6469, 0.0883, 0.7997], ["Zn", 0.7604, 0.9757, 0.5809], ["O", 0.4044, 0.83, 0.9643], ["O", 0.1082, 0.2786, 0.9071], ["O", 0.739, 0.3925, 0.2792], ["O", 0.5013, 0.8992, 0.6034], ["Zn", 0.3184, 0.0378, 0.1495], ["Zn", 0.4876, 0.3942, 0.0119], ["O", 0.1404, 0.6626, 0.5885], ["O", 0.6353, 0.4069, 0.741], ["O", 0.4256, 0.3092, 0.8822], ["Zn", 0.5127, 0.6277, 0.1074], ["Zn", 0.2697, 0.1564, 0.6472], ["Ta", 0.1331, 0.1034, 0.9276], ["Zn", 0.0939, 0.3458, 0.0644], ["O", 0.4852, 0.0018, 0.1065], ["O", 0.1037, 0.2734, 0.2215], ["O", 0.7475, 0.5158, 0.5334], ["Zn", 0.4095, 0.688, 0.868], ["Zn", 0.2643, 0.3599, 0.8927], ["O", 0.3498, 0.5282, 0.3987], ["O", 0.5298, 0.6692, 0.7557], ["Zn", 0.9273, 0.6854, 0.821], ["O", 0.3401, 0.5687, 0.6138], ["Zn", 0.6009, 0.8224, 0.7202], ["O", 0.2673, 0.1014, 0.8056], ["O", 0.7528, 0.5712, 0.0056], ["Zn", 0.4943, 0.6124, 0.6118], ["Zn", 0.4014, 0.1461, 0.9188], ["O", 0.0011, 0.102, 0.8111], ["O", 0.2295, 0.4406, 0.0288], ["Zn", 0.0262, 0.7956, 0.573], ["O", 0.6381, 0.8148, 0.8817], ["Zn", 0.8564, 0.6785, 0.0774], ["O", 0.339, 0.0615, 0.5372], ["O", 0.1402, 0.7086, 0.0708], ["Zn", 0.4916, 0.311, 0.7263], ["O", 0.1569, 0.4734, 0.4819], ["O", 0.5677, 0.1724, 0.6715], ["Zn", 0.1614, 0.8204, 0.814], ["Zn", 0.7868, 0.6767, 0.5704], ["O", 0.4571, 0.3978, 0.1719], ["O", 0.3314, 0.776, 0.4572], ["O", 0.1041, 0.9046, 0.4756], ["O", 0.9193, 0.6115, 0.2181], ["O", 0.7895, 0.2901, 0.6073], ["O", 0.9887, 0.8617, 0.1979], ["O", 0.138, 0.6992, 0.352], ["O", 0.8553, 0.3641, 0.8334], ["Zn", 0.8936, 0.4315, 0.2403], ["Zn", 0.1218, 0.8848, 0.3046], ["O", 0.8084, 0.5964, 0.7379], ["Zn", 0.2695, 0.1205, 0.3889], ["Zn", 0.0845, 0.6425, 0.2081], ["O", 0.5083, 0.024, 0.8735], ["Ta", 0.2466, 0.6366, 0.4651], ["O", 0.9262, 0.9762, 0.5758], ["O", 0.1381, 0.9316, 0.93], ["O", 0.1698, 0.4939, 0.2392], ["Zn", 0.4662, 0.6231, 0.3332], ["Zn", 0.6387, 0.6324, 0.8882], ["O", 0.3741, 0.6508, 0.185], ["Zn", 0.6505, 0.2377, 0.538], ["O", 0.1087, 0.0702, 0.3353], ["Zn", 0.7832, 0.8954, 0.9067], ["O", 0.193, 0.4432, 0.7592]]}, "run_times": ["r²SCAN and HSE06 on the channel's crystal in our DFT code (8 atoms): 8 s on 16 vCPUs (Intel Xeon).", "melt, quench and vibrations of the glass with PET-MAD, 6 runs (131 atoms): 2,982 to 3,126 s each on 4 vCPUs (AMD EPYC).", "r²SCAN relaxation of the glass in our DFT code, 6 runs (131 atoms): 144 to 1,215 s each on 16 vCPUs (AMD EPYC, Intel Xeon).", "levels of the glass in our DFT code, once with HSE06 and twice with dielectric-dependent PBE0, 6 runs (131 atoms): 438 to 1,562 s each on 16 vCPUs (AMD EPYC, Intel Xeon).", "melt and quench of the insulator on the channel with PET-MAD, 10 runs (303 atoms): 1,312 to 2,355 s each on 16 vCPUs (AMD EPYC).", "r²SCAN relaxation of the stack in our DFT code, 10 runs (399 atoms): 223 to 503 s each on 16 vCPUs (AMD EPYC, Intel Xeon)."]}